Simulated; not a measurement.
{"molecule": "RhF(OH)", "what": "How fluoro(hydroxo)rhodium ionises, takes up an electron and breaks into ions, in the gas", "formula": "HFORh", "ligands": {"OH": "hydroxo"}, "about": "Each species is calculated as one molecule in vacuum, in its lowest form found. Molecules are chosen to fill series, and some have never been made.", "series": ["The ions of MF(OH), in the gas", "The ions of Rh(OH)X, in the gas", "The ions of RhFX, in the gas", "The ions of RhFₙ(OH), in the gas", "The ions of RhF₂₋ₙ(OH)ₙ, in the gas", "Ions by the loss of F from MF(OH), in the gas", "Ions by the loss of X from Rh(OH)X, in the gas", "Ions by the loss of F from RhFX, in the gas", "Ions by the loss of OH from MF(OH), in the gas", "Ions by the loss of OH from Rh(OH)X, in the gas", "Ions by the loss of X from RhFX, in the gas", "Ions by the loss of OH from RhFₙ(OH), in the gas"], "method": {"program": "PySCF 2.15.1, with density fitting. Our own code converges most of its orbitals, by direct minimisation, moves the atoms, and does some of its sums in a faster order.", "structures": "Relaxed in ωB97X-D3(BJ) and def2-TZVP (def2-SVP on C and H past 12 atoms), with core potentials beyond Kr, and with diffuse s and p functions for an anion. Differences of its forces gave the harmonic vibrations. Hirshfeld's charges and spins rest on spherical, spin-restricted Hartree–Fock atoms in their ground configurations, with fractional fillings.", "search": "A neutral's shapes, conformers and spins were searched with the learned potential OrbMol-v2, and then with DFT. Each ion was relaxed in its likely spins, first in def2-SVP, from the neutral's structure, from forms that the potential proposed and, with up to 8 atoms, from stretched and bent ones. It's the lowest form that any start reached, even if its bonds changed. Other isomers weren't searched for, and may lie lower.", "energies": "Differences of single points on those structures, with all electrons and scalar relativity (X2C), in x2c-TZVPPall with diffuse s, p and d functions (on H, x2c-TZVPall with a diffuse s). Each electronic state is the lowest found in ωB97X-D3(BJ), and the other methods start from it. Open shells are unrestricted, and so is a singlet where that was found to lower it. The main method is ωB97M-V, whose VV10 term is added after convergence, and B2GP-PLYP is a double hybrid. Each species has the spin that is lowest in ωB97M-V, unless all three other functionals put another lower. PBE0, and r²SCAN more so, tend to spread a hole or an extra electron too widely, which makes such ions too stable. An anion counts only if it holds its electron, in ωB97M-V and at its own structure, since the energy of one that doesn't depends on the basis.", "CCSD(T)": "On BHandHLYP's determinant of the same state, in x2c-QZVPPall with diffuse s to f functions (on H, x2c-TZVPPall with diffuse s and p). The empty orbitals are cut to the natural ones with fillings over about 10⁻⁴, and MP2 adds the rest. The valence is correlated, with the outer core of groups 1 to 12 and the filled d shell of groups 13 and 14. It isn't extrapolated to a complete basis.", "shared_terms": "Every method's value includes the same spin–orbit shift, from two-component X2C with Boettger's screening, in a split-valence basis, with 30% exact and 70% non-collinear Slater exchange, whose spin part is scaled where a transition metal's spin would otherwise change. In tests that scaling itself lowered a state by up to 0.14 eV (2% of an ionisation energy), and which states had it isn't recorded. The shift can also miss much of a degenerate level's lowering, which matters most in small radicals of heavy metals. Adiabatic values and thresholds are for 0 K, with the same unscaled zero-point energies. Vertical ones have none. An affinity is positive where the anion lies below the neutral.", "neutrals_whose_search_was_refined_in_PBE0-D3(BJ)_in_dft": ["RhF", "OH"]}, "checks_against_measurements": ["On 24 measured vertical ionisation energies of transition metals' compounds (d⁰ and d¹⁰ halides and oxides, metallocenes and two carbonyls), ωB97M-V is off by a mean of 0.22 eV (2.3%), which passes the limit of 5% that was set beforehand, as do its trends. It had no case like this one, so this counts as unchecked.", "On 23 measured adiabatic ionisation energies of transition metals' compounds (small oxides, carbonyls, Cp compounds and three monofluorides), ωB97M-V is off by a mean of 0.22 eV (2.9%), which passes the limit of 5% that was set beforehand, as do its trends. It had no case like this one, so this counts as unchecked.", "On 36 measured adiabatic electron affinities of transition metals' compounds (mostly oxides and carbonyls, with only two halides), ωB97M-V is off by a mean of 0.20 eV (9.8%), which passes the limit of 12% that was set beforehand, as do its trends. It had no case like this one, so this counts as unchecked.", "On 14 measured vertical detachment energies (two thirds of them of metal halides' closed-shell anions), ωB97M-V is off by a mean of 0.13 eV (2.7%), but that is too few to judge. It gave no value for 1 more. Its mean signed error is -2.0%, and its largest is 0.22 eV. Its differences between related molecules are 17% off, and 5 of the 5 that are clearly not zero have the right sign. The other methods' mean errors are PBE0-D3(BJ) 11.1% on 14, r²SCAN-D4 15.0% on 14, B2GP-PLYP-D3(BJ) 5.4% on 14, CCSD(T) 1.2% on 14.", "On 16 measured thresholds of dissociative ionisation (of halomethanes, three hydrides and three carbonyls), ωB97M-V is off by a mean of 0.25 eV (2.1%), which passes the limit of 3% that was set beforehand, as do its trends. It had no case like this one, so this counts as unchecked.", "Vertical affinities and the other thresholds have no check of their own."], "check_of_the_search": "120 of these molecules, of up to 25 atoms, were drawn at random and calculated again from other starts, with twice the search. Of 63 main-group ones, 59 kept their ionisation energies and adiabatic affinity within 0.05 eV (about 0.5% of an ionisation energy), and in 1 a value changed by over 0.2 eV or only one search found the ion. Of 57 with a transition metal, 54 kept their ionisation energies and adiabatic affinity within 0.05 eV (about 0.5% of an ionisation energy), and in none a value changed by over 0.2 eV or only one search found the ion.", "check_in_a_second_code": "Psi4 1.11 repeated ωB97M-V's single points for 56 small molecules drawn at random, from its own first guess and with no search for the electronic state. Of 99 adiabatic ionisation energies and affinities, 88 agree within 0.02 eV (about 0.2% of an ionisation energy, or 1% of an affinity), and 9 differ by over 0.1 eV. In 8 of those Psi4's total energies are the higher, as they would be if it stopped in a higher state. The median difference is 0.3 meV. ", "doubts": ["Some of these results are doubtful; see the notes after them."], "ionisation": {"vertical_ionisation_energy": {"eV": {"ωB97M-V": 10.15, "PBE0-D3(BJ)": 10.04, "r²SCAN-D4": 9.75, "B2GP-PLYP-D3(BJ)": 10.54, "CCSD(T)": 10.2}, "agreement": "They agree on its sign, and span 0.79 eV (8% of ωB97M-V's).", "of_which_eV": {"spin–orbit": -0.05}}, "adiabatic_ionisation_energy": {"eV": {"ωB97M-V": 9.92, "PBE0-D3(BJ)": 9.82, "r²SCAN-D4": 9.64, "B2GP-PLYP-D3(BJ)": 9.87, "CCSD(T)": 9.95}, "agreement": "They agree on its sign, and span 0.31 eV (3% of ωB97M-V's).", "of_which_eV": {"zero-point": 0.02, "spin–orbit": -0.04}}, "the_ion's_relaxation_from_the_neutral's_structure_in_ωB97M-V_eV": -0.25, "the_orbital_that_is_emptied_in_ωB97M-V": {"percent_on": {"Rh 4d": 52, "Rh 5s": 25, "O 2p": 10, "F 2p": 9, "beyond the free atoms' filled and partly filled shells": 4}, "rms_radius_Å": 1.4, "without_that_electron_it_is_a": "triplet"}}, "attachment": {"vertical_electron_affinity": {"eV": {"ωB97M-V": 2.0, "PBE0-D3(BJ)": 1.97, "r²SCAN-D4": 2.08, "B2GP-PLYP-D3(BJ)": 2.18, "CCSD(T)": 2.23}, "agreement": "They agree on its sign, and span 0.26 eV (13% of ωB97M-V's).", "of_which_eV": {"spin–orbit": 0.01}}, "adiabatic_electron_affinity": {"eV": {"ωB97M-V": 2.2, "PBE0-D3(BJ)": 2.11, "r²SCAN-D4": 2.24, "B2GP-PLYP-D3(BJ)": 2.32, "CCSD(T)": 2.38}, "agreement": "They agree on its sign, and span 0.27 eV (12% of ωB97M-V's).", "of_which_eV": {"zero-point": 0.02, "spin–orbit": 0.03}}, "anion's_vertical_detachment_energy": {"eV": {"ωB97M-V": 2.39, "PBE0-D3(BJ)": 2.33, "r²SCAN-D4": 2.4, "B2GP-PLYP-D3(BJ)": 2.53, "CCSD(T)": 2.58}, "agreement": "They agree on its sign, and span 0.25 eV (10% of ωB97M-V's).", "of_which_eV": {"spin–orbit": 0.01}}, "the_ion's_relaxation_from_the_neutral's_structure_in_ωB97M-V_eV": -0.16, "the_extra_electron's_orbital_in_the_relaxed_anion_in_ωB97M-V": {"percent_on": {"Rh 4d": 53, "Rh 5s": 38, "O 2p": 4}, "rms_radius_Å": 1.5, "without_that_electron_it_is_a": "quartet"}}, "breaking": {"a_threshold_is": "The least energy that an electron has to bring, for two parts at rest in their lowest forms. An ion can appear later than that, since no barrier or rate of breaking is calculated, and attachment happens only at the molecule's resonances, which aren't calculated either. A negative threshold means that the step gives out energy. To break a bond into neutrals or an ion pair, an electron usually has to excite the molecule first, which can take several eV more than the energy given. Only the breaks that are listed were calculated, and another, such as one within a ligand or the loss of H2 or HX, may need less.", "breaks": [{"parts": [{"species": "Rh(OH)", "name": "hydroxorhodium", "spins": {"Rh(OH)": "triplet", "Rh(OH)⁺": "quartet", "Rh(OH)⁻": "doublet"}, "in_ωB97M-V_eV": {"adiabatic ionisation energy": 8.42, "adiabatic electron affinity": 0.93}}, {"species": "F", "name": "fluorine atom", "spins": {"F": "doublet", "F⁺": "triplet", "F⁻": "singlet"}, "in_ωB97M-V_eV": {"adiabatic ionisation energy": 17.43, "adiabatic electron affinity": 3.34}}], "thresholds": [{"bond dissociation energy at 0 K": "RhF(OH) → Rh(OH) + F", "eV": {"ωB97M-V": 4.31, "PBE0-D3(BJ)": 4.36, "r²SCAN-D4": 4.55, "B2GP-PLYP-D3(BJ)": 4.35, "CCSD(T)": 4.44}, "agreement": "They agree on its sign, and span 0.24 eV (6% of ωB97M-V's).", "of_which_eV": {"zero-point": -0.05, "spin–orbit": -0.04}}, {"dissociative ionisation": "e⁻ + RhF(OH) → Rh(OH)⁺ + F + 2 e⁻", "eV": {"ωB97M-V": 12.73, "PBE0-D3(BJ)": 12.63, "r²SCAN-D4": 12.77, "B2GP-PLYP-D3(BJ)": 12.74, "CCSD(T)": 12.8}, "agreement": "They agree on its sign, and span 0.17 eV (1% of ωB97M-V's).", "of_which_eV": {"zero-point": -0.06, "spin–orbit": -0.06}, "dissociation_energy_of_RhF(OH)⁺_into_these_in_ωB97M-V_eV": 2.81}, {"dissociative ionisation": "e⁻ + RhF(OH) → Rh(OH) + F⁺ + 2 e⁻", "eV": {"ωB97M-V": 21.74, "PBE0-D3(BJ)": 21.79, "r²SCAN-D4": 22.07, "B2GP-PLYP-D3(BJ)": 21.72, "CCSD(T)": 21.76}, "agreement": "They agree on its sign, and span 0.35 eV (2% of ωB97M-V's).", "of_which_eV": {"zero-point": -0.05, "spin–orbit": -0.03}, "dissociation_energy_of_RhF(OH)⁺_into_these_in_ωB97M-V_eV": 11.82}, {"dissociative attachment": "e⁻ + RhF(OH) → Rh(OH)⁻ + F", "eV": {"ωB97M-V": 3.38, "PBE0-D3(BJ)": 3.36, "r²SCAN-D4": 3.42, "B2GP-PLYP-D3(BJ)": 3.39, "CCSD(T)": 3.32}, "agreement": "They agree on its sign, and span 0.10 eV (3% of ωB97M-V's).", "of_which_eV": {"zero-point": -0.07, "spin–orbit": -0.12}, "dissociation_energy_of_RhF(OH)⁻_into_these_in_ωB97M-V_eV": 5.58}, {"dissociative attachment": "e⁻ + RhF(OH) → Rh(OH) + F⁻", "eV": {"ωB97M-V": 0.98, "PBE0-D3(BJ)": 1.14, "r²SCAN-D4": 1.26, "B2GP-PLYP-D3(BJ)": 0.99, "CCSD(T)": 1.09}, "agreement": "They agree on its sign, and span 0.28 eV (29% of ωB97M-V's).", "of_which_eV": {"zero-point": -0.05, "spin–orbit": -0.03}, "dissociation_energy_of_RhF(OH)⁻_into_these_in_ωB97M-V_eV": 3.18}, {"ion pair": "e⁻ + RhF(OH) → Rh(OH)⁺ + F⁻ + e⁻", "eV": {"ωB97M-V": 9.4, "PBE0-D3(BJ)": 9.41, "r²SCAN-D4": 9.49, "B2GP-PLYP-D3(BJ)": 9.38, "CCSD(T)": 9.46}, "agreement": "They agree on its sign, and span 0.11 eV (1% of ωB97M-V's).", "of_which_eV": {"zero-point": -0.06, "spin–orbit": -0.06}}]}, {"parts": [{"species": "RhF", "name": "rhodium monofluoride", "spins": {"RhF": "triplet", "RhF⁺": "quartet", "RhF⁻": "quartet"}, "in_ωB97M-V_eV": {"adiabatic ionisation energy": 9.17, "adiabatic electron affinity": 1.08}}, {"species": "OH", "name": "hydroxyl radical", "spins": {"OH": "doublet", "OH⁺": "triplet", "OH⁻": "singlet"}, "in_ωB97M-V_eV": {"adiabatic ionisation energy": 12.98, "adiabatic electron affinity": 1.7}}], "thresholds": [{"bond dissociation energy at 0 K": "RhF(OH) → RhF + OH", "eV": {"ωB97M-V": 3.3, "PBE0-D3(BJ)": 3.42, "r²SCAN-D4": 3.57, "B2GP-PLYP-D3(BJ)": 3.4, "CCSD(T)": 3.5}, "agreement": "They agree on its sign, and span 0.27 eV (8% of ωB97M-V's).", "of_which_eV": {"zero-point": -0.11, "spin–orbit": -0.06}}, {"dissociative ionisation": "e⁻ + RhF(OH) → RhF⁺ + OH + 2 e⁻", "eV": {"ωB97M-V": 12.46, "PBE0-D3(BJ)": 12.49, "r²SCAN-D4": 12.57, "B2GP-PLYP-D3(BJ)": 12.56, "CCSD(T)": 12.61}, "agreement": "They agree on its sign, and span 0.15 eV (1% of ωB97M-V's).", "of_which_eV": {"zero-point": -0.1, "spin–orbit": -0.05}, "dissociation_energy_of_RhF(OH)⁺_into_these_in_ωB97M-V_eV": 2.55}, {"dissociative ionisation": "e⁻ + RhF(OH) → RhF + OH⁺ + 2 e⁻", "eV": {"ωB97M-V": 16.27, "PBE0-D3(BJ)": 16.38, "r²SCAN-D4": 16.56, "B2GP-PLYP-D3(BJ)": 16.33, "CCSD(T)": 16.42}, "agreement": "They agree on its sign, and span 0.29 eV (2% of ωB97M-V's).", "of_which_eV": {"zero-point": -0.15, "spin–orbit": -0.06}, "dissociation_energy_of_RhF(OH)⁺_into_these_in_ωB97M-V_eV": 6.35}, {"dissociative attachment": "e⁻ + RhF(OH) → RhF⁻ + OH", "eV": {"ωB97M-V": 2.21, "PBE0-D3(BJ)": 2.14, "r²SCAN-D4": 2.14, "B2GP-PLYP-D3(BJ)": 2.13, "CCSD(T)": 2.15}, "agreement": "They agree on its sign, and span 0.08 eV (4% of ωB97M-V's).", "of_which_eV": {"zero-point": -0.12, "spin–orbit": -0.05}, "dissociation_energy_of_RhF(OH)⁻_into_these_in_ωB97M-V_eV": 4.41}, {"dissociative attachment": "e⁻ + RhF(OH) → RhF + OH⁻", "eV": {"ωB97M-V": 1.59, "PBE0-D3(BJ)": 1.85, "r²SCAN-D4": 1.95, "B2GP-PLYP-D3(BJ)": 1.66, "CCSD(T)": 1.72}, "agreement": "They agree on its sign, and span 0.36 eV (23% of ωB97M-V's).", "of_which_eV": {"zero-point": -0.11, "spin–orbit": -0.06}, "dissociation_energy_of_RhF(OH)⁻_into_these_in_ωB97M-V_eV": 3.79}, {"ion pair": "e⁻ + RhF(OH) → RhF⁺ + OH⁻ + e⁻", "eV": {"ωB97M-V": 10.76, "PBE0-D3(BJ)": 10.91, "r²SCAN-D4": 10.96, "B2GP-PLYP-D3(BJ)": 10.82, "CCSD(T)": 10.83}, "agreement": "They agree on its sign, and span 0.20 eV (2% of ωB97M-V's).", "of_which_eV": {"zero-point": -0.1, "spin–orbit": -0.05}}]}], "notes": ["In ωB97M-V the lowest dissociative ionisation here is e⁻ + RhF(OH) → RhF⁺ + OH + 2 e⁻, at 12.46 eV. It's the lowest in the other methods too.", "In ωB97M-V the lowest dissociative attachment here is e⁻ + RhF(OH) → Rh(OH) + F⁻, at 0.98 eV. It's the lowest in the other methods too."]}, "structures": [{"species": "RhF(OH)", "spin": "quartet", "⟨S²⟩_in_ωB97M-V": 3.76, "spins_relaxed": ["doublet", "quartet"], "electronic_energies_of_other_low_spins_over_this_one_eV": {"doublet": {"ωB97M-V": 0.37, "PBE0-D3(BJ)": 0.33, "r²SCAN-D4": 0.19, "B2GP-PLYP-D3(BJ)": 0.41, "note": "This is a mixture of spins (⟨S²⟩ is 1.43 in ωB97M-V), so the pure doublet's gap may differ much."}}, "starts_relaxed": {"by the learned potential": 50, "by DFT": 11}, "in_ωB97X-D3(BJ)": {"parts": [{"part": "Rh", "count": 1, "Hirshfeld_charge_e": 0.55, "Hirshfeld_spin": 2.44}, {"part": "F", "count": 1, "distances_Å": {"Rh–F": 1.863}, "Hirshfeld_charge_e": -0.34, "Hirshfeld_spin": 0.22}, {"part": "OH", "count": 1, "distances_Å": {"Rh–O": 1.86}, "Hirshfeld_charge_e": -0.22, "Hirshfeld_spin": 0.34}], "angles_degrees": {"F–Rh–O": [178]}, "zero_point_energy_eV": 0.376, "harmonic_wavenumbers_cm⁻¹": "142 166 520 620 705 3914", "atoms_Å": "Rh 0.000 0.000 0.000; F 1.632 -0.312 -0.844; O -1.603 0.382 0.861; H -1.899 1.220 1.223"}}, {"species": "RhF(OH)⁺", "spin": "triplet", "⟨S²⟩_in_ωB97M-V": 2.01, "spins_relaxed": ["singlet", "triplet", "quintet"], "electronic_energies_of_other_low_spins_over_this_one_eV": {"singlet": {"ωB97M-V": 0.26, "PBE0-D3(BJ)": 0.26, "r²SCAN-D4": 0.23, "B2GP-PLYP-D3(BJ)": 0.31, "note": "This is a mixture of spins (⟨S²⟩ is 0.86 in ωB97M-V), so the pure singlet's gap may differ much. It's probably about twice as large."}, "quintet": {"ωB97M-V": 0.41, "PBE0-D3(BJ)": 0.22, "r²SCAN-D4": 0.04, "B2GP-PLYP-D3(BJ)": 0.21}}, "starts_relaxed": {"by the learned potential": 72, "by DFT": 16}, "in_ωB97X-D3(BJ)": {"parts": [{"part": "Rh", "count": 1, "Hirshfeld_charge_e": 1.09, "Hirshfeld_spin": 1.28}, {"part": "F", "count": 1, "distances_Å": {"Rh–F": 1.774}, "Hirshfeld_charge_e": -0.15, "Hirshfeld_spin": 0.26}, {"part": "OH", "count": 1, "distances_Å": {"Rh–O": 1.773}, "Hirshfeld_charge_e": 0.06, "Hirshfeld_spin": 0.46}], "angles_degrees": {"F–Rh–O": [180]}, "zero_point_energy_eV": 0.392, "harmonic_wavenumbers_cm⁻¹": "179 199 614 773 825 3727", "atoms_Å": "Rh 0.000 0.000 0.000; F 1.380 -0.517 -0.988; O -1.374 0.515 0.996; H -2.288 0.825 0.870"}}, {"species": "RhF(OH)⁻", "spin": "triplet", "⟨S²⟩_in_ωB97M-V": 2.01, "spins_relaxed": ["singlet", "triplet", "quintet"], "electronic_energies_of_other_low_spins_over_this_one_eV": {"singlet": {"ωB97M-V": 0.36, "PBE0-D3(BJ)": 0.38, "r²SCAN-D4": 0.45, "B2GP-PLYP-D3(BJ)": 0.48, "note": "This is a mixture of spins (⟨S²⟩ is 1.00 in ωB97M-V), so the pure singlet's gap may differ much. It's probably about twice as large."}}, "starts_relaxed": {"by the learned potential": 40, "by DFT": 11}, "in_ωB97X-D3(BJ)": {"parts": [{"part": "Rh", "count": 1, "Hirshfeld_charge_e": -0.1, "Hirshfeld_spin": 1.76}, {"part": "F", "count": 1, "distances_Å": {"Rh–F": 1.962}, "Hirshfeld_charge_e": -0.47, "Hirshfeld_spin": 0.1}, {"part": "OH", "count": 1, "distances_Å": {"Rh–O": 1.961}, "Hirshfeld_charge_e": -0.43, "Hirshfeld_spin": 0.13}], "angles_degrees": {"F–Rh–O": [179]}, "zero_point_energy_eV": 0.353, "harmonic_wavenumbers_cm⁻¹": "116 128 449 545 562 3888", "atoms_Å": "Rh 0.000 0.000 0.000; F 1.629 -0.283 -1.056; O -1.639 0.250 1.048; H -1.697 1.133 1.420"}}], "notes_on_the_results": {"doubts": ["The doublet of Rh(OH)⁺ lies too close to its quartet to be sure of its spin.", "The methods disagree on the spin of Rh(OH)⁻: the quartet is lower in B2GP-PLYP-D3(BJ), by up to 0.02 eV. The relaxed Rh(OH)⁻ is taken as the doublet in every method.", "In ωB97M-V, Rh(OH)⁻ is a mixture of spins (⟨S²⟩ is 1.22, against 0.75 for a pure doublet), and no energy is corrected for that.", "In r²SCAN-D4, RhF slid away from the electronic state that it started in.", "The methods disagree on the spin of RhF⁻: the doublet is lower in ωB97M-V, by up to 0.05 eV. The relaxed RhF⁻ is taken as the quartet in every method.", "In r²SCAN-D4, RhF⁻ slid away from the electronic state that it started in.", "In the reference determinant of CCSD(T), RhF(OH)⁺ at the neutral's structure is a mixture of spins (⟨S²⟩ is 2.28, against 2.00 for a pure triplet), which makes CCSD(T) and B2GP-PLYP-D3(BJ) less sure."]}, "run_times": ["search over shapes, conformers and spins, with the learned potential OrbMol-v2, 2 runs (3 to 4 atoms): 13 to 29 s each on 4 vCPUs (AMD EPYC).", "ωB97X-D3(BJ) relaxations of a neutral species, with its vibrations, and its single points in four functionals and with spin–orbit coupling, and its ions at that structure, its Hartree–Fock orbitals and its dipole in small fields, in PySCF, 5 runs (1 to 4 atoms): 14 to 549 s each on 4 vCPUs (AMD EPYC).", "CCSD(T) in a quadruple-zeta basis, in PySCF, 12 runs (2 to 4 atoms): 89 to 549 s each on 8 vCPUs (AMD EPYC, Intel Xeon).", "search over the ions' shapes, conformers and spins, with the learned potential OrbMol-v2, 2 runs (3 to 4 atoms): 16 to 35 s each on 4 vCPUs (AMD EPYC).", "ωB97X-D3(BJ) relaxations of a cation, with its vibrations, and its single points in four functionals and with spin–orbit coupling, in PySCF, 5 runs (1 to 4 atoms): 10 to 610 s each on 4 vCPUs (AMD EPYC).", "ωB97X-D3(BJ) relaxations of an anion, with its vibrations, and its single points in four functionals and with spin–orbit coupling, in PySCF, 5 runs (1 to 4 atoms): 13 to 715 s each on 4 vCPUs (AMD EPYC).", "CCSD(T) in a quadruple-zeta basis, in PySCF, 6 runs (1 to 2 atoms): 7 to 8 s each on 4 vCPUs (AMD EPYC)."]}